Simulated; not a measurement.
{"formula": "LiNiMnO4", "space_group": "Imma", "property": "effective masses", "method": {"name": "r²SCAN+U without spin–orbit coupling or phonons, as the bare bands' conductivity masses, averaged over each edge's carriers at 300 K", "program": "The DFT code and BoltzTraP2 26.3.1", "known_error": "We have no test on magnets, whose masses depend strongly on the functional and the U."}, "notes": ["A carrier's mass is the harmonic mean over directions.", "The distance to the next band is the least at one k-point, among the states within 0.1 eV of the edge.", "A density-of-states mass is that of one band with both spins which would hold as many carriers.", "The moments are held in their order, which a real crystal may have lost at 300 K. Another order, even of nearly the same energy, can halve or double a heavy mass.", "These masses can depend strongly on the U, and with the same U two codes differed by a quarter in one of our tests. Real carriers in such a crystal may hop as small polarons, which are left out.", "Coordinates of k are in the reciprocal axes of the conventional cell.", "The remaining notes are on the crystal's structure and ground state.", "In our tests on oxides, the gap in r²SCAN with a U missed measured ones by 0.5 eV on average, and was about as often too wide as too narrow.", "r²SCAN+U can choose the wrong magnetic order, or give one to a crystal that really has none."], "caution": "Some of these results are doubtful; see the notes after them.", "structure": {"cell": {"a": 5.625, "b": 5.666, "c": 8.409}, "sites": [["Li", "4e", 0, 0.25, 0.6341], ["Ni", "4c", 0.25, 0.25, 0.25], ["Mn", "4a", 0, 0, 0], ["O", "8h", 0, 0.0279, 0.2271], ["O", "8i", 0.224, 0.25, -0.0002]], "relaxed_in": "r²SCAN+U (U = 2.4 eV on Ni and 1.7 eV on Mn)", "starting_structure": "a calculated one from the Materials Project"}, "values": {"electron_mass_mₑ": 2.3, "electron_masses_by_direction_mₑ": {"along a": 1.7, "along b": 2.3, "along c": 4.1}, "electron_density_of_states_mass_mₑ": 3.1, "effective_density_of_conduction_states_at_300_K_per_cm3": 1.4e+20, "conduction_bottom_at": "near k = (0.42, 0.5, 0.48)", "distance_to_the_next_conduction_band_of_its_spin_eV": 0.0, "distance_to_the_conduction_bottom_of_the_other_spin_eV": 1.36, "hole_mass_mₑ": 2.0, "hole_masses_by_direction_mₑ": {"along c": 1.4, "along b": 2.2, "along a": 3.0}, "hole_density_of_states_mass_mₑ": 2.0, "effective_density_of_valence_states_at_300_K_per_cm3": 7.1e+19, "valence_top_at": "Γ", "distance_to_the_next_valence_band_of_its_spin_eV": 0.01, "distance_to_the_valence_top_of_the_other_spin_eV": 1.28}, "ground_state": {"method": "r²SCAN+U", "program": "dft", "energy_above_hull_meV_per_atom": 10, "magnetic_order": "ferromagnetic"}, "notes_on_the_results": {"notes": ["The gap of these bands, 0.42 eV, is well under HSE06's, 2.01, but HSE06 can overstate the gaps of such compounds, so either may be the nearer.", "The real crystal may be a metal, without these band edges.", "The remaining notes are on the crystal's structure and ground state.", "The gap depends on the magnetic order: on the k-points of the final runs in r²SCAN+U, an order with opposed spins at +4.5 meV per Ni or Mn atom has a gap about 0.3 eV wider than the given order's."]}, "run_times": {"this_property": ["r²SCAN+U single point with band energies, 7 runs (14 atoms, 384 k-points, spin-polarised): from 6 s (bands at 1 k-point) to 91 s (bands at 278 k-points) on 16 vCPUs, summing to 3.5 min.", "BoltzTraP2, band interpolation and Boltzmann transport (14 atoms, 4 bands, 788 irreducible k-points): 30 s on 4 vCPUs (AMD EPYC).", "Together these used 57 vCPU-minutes."]}}